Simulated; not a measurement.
{"formula": "C14H12BNO8", "space_group": "P-1", "property": "orbital make-up of the electronic states", "method": {"name": "r²SCAN+rVV10, with Löwdin's projections of the states", "program": "our DFT code", "known_error": "In our tests on 61 crystals, our DFT code and VASP agreed within 0.05 eV on a centre and 1 point on a share nine times in ten, but another choice of orbitals often changes a share by 10 to 60% of itself, and typically moves a centre by 0.1 eV, or by 0.3 for an early metal's d and 0.7 for a metal's p."}, "notes": ["Our DFT code projects the states on free atoms' orbitals, made orthogonal by Löwdin's method, and our own script averages over energy, so counts and shares are approximate.", "A shell's centre is the mean energy of the middle 80% of its filled states, over all its element's atoms, and its marks are the means around their 10% and 90% points. Its count includes its share of the bonds, so a formally empty shell has one too.", "Energies are from the valence-band top, and states are counted down to −12 eV. A shell may have gaps between its marks, so its centre is a mean and needn't be a level. Weight in a distant band can pull a mark far out, and the centre too.", "The shares of the highest filled and the lowest empty state are means over any states that are degenerate with them. Those within 0.3 eV can differ, since a flatter band nearby can outweigh that state.", "The rest of the states lies in shells that aren't named, such as most elements' outer s, or in no orbital, as between the atoms.", "The remaining notes are on the crystal's structure and ground state.", "In a crystal of molecules, the gap in r²SCAN+rVV10 was typically 35 to 45% narrower than by G₀W₀ in our tests."], "caution": "Some of these results are doubtful; see the notes after them.", "structure": {"cell": {"a": 6.693, "b": 8.505, "c": 12.314, "alpha": 90.4, "beta": 102.98, "gamma": 97.31}, "sites": [["C", "2i", 0.0064, 0.0334, 0.2631], ["C", "2i", 0.0323, 0.1272, 0.3704], ["C", "2i", 0.0619, 0.2909, 0.5735], ["C", "2i", 0.1095, 0.7053, 0.5146], ["C", "2i", 0.1227, 0.7854, 0.6155], ["C", "2i", 0.2034, 0.1241, 0.4581], ["C", "2i", 0.1978, 0.3151, 0.9441], ["C", "2i", 0.2192, 0.2059, 0.559], ["C", "2i", 0.2624, 0.4399, 0.0225], ["C", "2i", 0.2813, 0.6166, 0.5055], ["C", "2i", 0.2893, 0.1259, 0.0779], ["C", "2i", 0.3403, 0.4002, 0.1327], ["C", "2i", 0.3524, 0.2433, 0.1607], ["C", "2i", 0.4035, 0.1991, 0.6517], ["H", "2i", 0.0738, 0.3535, 0.652], ["H", "2i", 0.1339, 0.3319, 0.8568], ["H", "2i", 0.1564, 0.7424, 0.8529], ["H", "2i", 0.1724, 0.0729, 0.9098], ["H", "2i", 0.2559, 0.7803, 0.6832], ["H", "2i", 0.2952, 0.0007, 0.0909], ["H", "2i", 0.3262, 0.0577, 0.4496], ["H", "2i", 0.3279, 0.8929, 0.3193], ["H", "2i", 0.3845, 0.483, 0.4127], ["H", "2i", 0.3941, 0.4926, 0.1976], ["H", "2i", 0.3901, 0.7304, 0.1285], ["H", "2i", 0.4111, 0.2128, 0.2461], ["B", "2i", 0.2465, 0.6151, 0.9828], ["O", "2i", 0.1198, 0.9287, 0.2557], ["O", "2i", 0.1379, 0.9367, 0.8169], ["O", "2i", 0.1599, 0.631, 0.8736], ["O", "2i", 0.2626, 0.5442, 0.4088], ["O", "2i", 0.3155, 0.7454, 0.0522], ["O", "2i", 0.4254, 0.2663, 0.7428], ["O", "2i", 0.4301, 0.6123, 0.5852], ["O", "2i", 0.4641, 0.886, 0.3761], ["N", "2i", 0.2136, 0.165, 0.9729]], "relaxed_in": "r²SCAN+rVV10", "starting_structure": "a measured one from the Crystallography Open Database"}, "values": {"filled_shells": {"C 2p": {"electrons_per_atom": 2.6, "centre_eV": -4.51, "lower_mark_eV": -9.5, "upper_mark_eV": -0.7}, "H 1s": {"electrons_per_atom": 0.6, "centre_eV": -5.97, "lower_mark_eV": -10.1, "upper_mark_eV": -2.7}, "B 2p": {"electrons_per_atom": 1.3, "centre_eV": -4.19, "lower_mark_eV": -8.0, "upper_mark_eV": -2.1}, "O 2p": {"electrons_per_atom": 4.8, "centre_eV": -3.15, "lower_mark_eV": -7.6, "upper_mark_eV": -0.5}, "N 2p": {"electrons_per_atom": 3.5, "centre_eV": -5.91, "lower_mark_eV": -10.6, "upper_mark_eV": -1.5}}, "shares_within_0.3_eV_of_the_valence_band_top_percent": {"O 2p": 66, "C 2p": 30, "N 2p": 1, "H 1s": 1, "the rest": 2}, "shares_within_0.3_eV_of_the_conduction_band_bottom_percent": {"C 2p": 77, "O 2p": 13, "N 2p": 5, "B 2p": 1, "the rest": 4}, "shares_of_the_highest_filled_state_percent": {"O 2p": 81, "C 2p": 15, "N 2p": 1, "the rest": 2}, "shares_of_the_lowest_empty_state_percent": {"C 2p": 76, "O 2p": 19, "N 2p": 1, "the rest": 4}}, "ground_state": {"method": "r²SCAN+rVV10", "program": "our DFT code", "energy_above_hull_meV_per_atom": 191, "magnetic_order": "none"}, "notes_on_the_results": {"notes": ["What a shell has below the lowest energy that is counted, as in the 2s bands of N, O and F, is left out, so its count can be short. That limit may run through a band here, so the marks and centres of H 1s and N 2p may depend on it."]}, "run_times": {"this_property": ["Our DFT code, r²SCAN+rVV10 single point with density of states (72 atoms, 36 k-points, 315-point k-mesh for the density of states): 2.9 min on 16 vCPUs (AMD EPYC)."]}}